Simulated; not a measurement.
{"formula": "FrFeSe2", "space_group": "C2/c", "property": "refractive index and optical absorption", "method": {"name": "r²SCAN+rVV10 by independent particles, moved to HSE06's gap, without excitons, local fields, phonons or spin–orbit coupling", "program": "dft", "known_error": "We have no test on magnets, and in our tests on 54 other crystals with direct gaps over 1.2 eV, it missed the refractive index measured below the gap by 3% on average."}, "notes": ["In a magnet one shift for all transitions is crude, and those within an ion's own shell, which colour many such crystals, are missing.", "HSE06 can open a false gap in a magnetic chalcogenide, pnictide or intermetallic compound of V, Cr, Fe, Co or Ni that is really a metal, or make a real gap far too wide: in one of our tests three times the measured one.", "The onsets share the error of HSE06's gap. In our tests on 44 magnetic insulators of 3d metals, HSE06 missed the measured gap, mostly an edge of absorption, by 0.7 eV on average, and was usually too wide.", "Coordinates of k are in the reciprocal axes of the conventional cell.", "The remaining notes are on the crystal's structure and ground state.", "Nearly all the compounds of Fr from which the hull is built are copies of like elements' compounds, so a missing competing phase is likelier than usual.", "Without a U, the gap in r²SCAN+rVV10 of a compound with moments on an open d shell can be several times too narrow.", "r²SCAN+rVV10 can choose the wrong magnetic order, or give one to a crystal that really has none."], "structure": {"cell": {"a": 7.778, "b": 12.704, "c": 5.764, "beta": 111.57}, "sites": [["Fr", "4e", 0, 0.144, 0.25], ["Fe", "4e", 0, 0.5011, 0.25], ["Se", "8f", 0.1833, 0.3959, 0.0924]], "relaxed_in": "r²SCAN+rVV10", "starting_structure": "a guess, made by putting other elements into another crystal's structure, with its cell estimated from like compounds, by learned potentials and a fit to DFT's volumes"}, "values": {"refractive_index_at_long_wavelengths": 2.29, "electronic_permittivity": 5.25, "refractive_index_at_589_nm": 2.57, "refractive_index_at_589_nm_by_polarisation": {"along b": 2.42, "nearly perpendicular to the bc plane": 2.45, "at 4° from c": 2.84}, "birefringence_at_long_wavelengths": 0.267, "birefringence_at_589_nm": 0.422, "abbe_number": null, "onset_of_direct_absorption_at_1_per_μm_eV": 2.46, "onset_above_band_gap_eV": 0.29, "onset_of_direct_absorption_at_10_per_μm_eV": 2.75, "direct_absorption_at_589_nm_per_μm": 0, "efficiency_of_an_ideal_solar_cell_0.5_μm_thick_by_direct_absorption_percent": 11.2}, "ground_state": {"method": "r²SCAN+rVV10", "program": "dft", "energy_above_hull_meV_per_atom": 0, "magnetic_order": "antiferromagnetic"}, "notes_on_the_results": {"notes": ["Every transition is moved up by 1.03 eV, which makes the least direct gap 2.45 eV, as in HSE06. The band gap in HSE06 is 2.17 eV, and without phonons nothing is absorbed between the two.", "The transition across r²SCAN+rVV10's least direct gap, at the zone-boundary point k = (0, 0, 0.5), is weak: its Kane energy 2|p|²/m is 0.24 eV, as a mean over polarisations. No transition at that point up to 3.0 eV higher has a mean Kane energy of 1 eV.", "Some polarisation reaches 1 per μm at 2.45 eV, and at 2.64 eV all of them do, a spread of 0.19 eV. The first polarisation lies at 12° from a and the last along b, 90° apart.", "Up to 9 eV, the mean ε₂, smoothed by 0.1 eV, has peaks of 7.3 at 3.0 eV, 4.0 at 5.0 eV, 3.7 at 6.3 eV and 4.6 at 7.3 eV.", "The mean index rises by 0.4545 from 656 to 486 nm, for an Abbe number of 3.5, which doesn't count, since the crystal absorbs at or near those wavelengths.", "Sunlight (AM1.5G) offers 11.2 mA/cm² above the band gap of 2.17 eV, of which a film 500 nm thick on a mirror, with no reflection at its front, absorbs 6.6 by direct transitions. With only the radiative loss of a perfect absorber with that gap, a film's efficiency would be 11.2%."]}, "run_times": {"this_property": ["HSE06 single point with band energies (8 atoms, 24 k-points, bands at 2 k-points, spin-polarised): 38 s on 32 vCPUs (Intel Xeon).", "r²SCAN+rVV10 single point with independent-particle optics, 2 runs (8 atoms, 150 k-points, spin-polarised): 1.8 min (1 k-point for the optics, 24 empty bands) and 11 min (56 empty bands, k·p interpolation between the k-points) on 16 vCPUs (Intel Xeon).", "Together these used 3.8 vCPU-hours."]}}